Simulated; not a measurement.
{"formula": "C13H9Fe2NO6S", "space_group": "P-1", "property": "magnetic ground state among collinear orders", "method": {"name": "r²SCAN+rVV10", "program": "dft", "known_error": "On insulators without a U in our tests, it told rightly whether a magnet has a net moment or is an antiferromagnet in 124 of 135, missed measured ordered moments by 0.4 μB on average, and gave an order to 9 of 22 that really have none. Its competing phases and elements may have used any of our builds. Put on one zero, their energies agreed within 0.13 meV per atom in nine of ten, but about one magnetic run in fifty ended in another state."}, "notes": ["In a crystal of molecules, the gap in r²SCAN+rVV10 was typically 35 to 45% narrower than by G₀W₀ in our tests."], "values": {"magnetic_order": "none", "kind_of_order_is_decided_in_this_method": true, "net_moment_μB_per_formula_unit": 0.0}, "structure": {"cell": {"a": 7.774, "b": 8.133, "c": 12.375, "alpha": 97.61, "beta": 94.07, "gamma": 108.63}, "sites": [["N", "2i", 0.0637, 0.2098, 0.3], ["H", "2i", 0.0367, 0.3907, 0.425], ["H", "2i", 0.0346, 0.0637, 0.9167], ["H", "2i", 0.1417, 0.8898, 0.155], ["H", "2i", 0.1561, 0.2261, 0.7441], ["H", "2i", 0.1902, 0.8266, 0.4897], ["H", "2i", 0.2892, 0.1446, 0.5744], ["H", "2i", 0.3029, 0.6751, 0.0507], ["H", "2i", 0.4089, 0.7985, 0.1799], ["H", "2i", 0.4534, 0.2391, 0.9248], ["Fe", "2i", 0.2384, 0.3998, 0.2293], ["Fe", "2i", 0.5056, 0.2826, 0.2193], ["C", "2i", 0.0089, 0.0392, 0.2532], ["C", "2i", 0.0093, 0.7474, 0.6094], ["C", "2i", 0.08, 0.9919, 0.1489], ["C", "2i", 0.0722, 0.4831, 0.1818], ["C", "2i", 0.117, 0.0911, 0.703], ["C", "2i", 0.1358, 0.8693, 0.5622], ["C", "2i", 0.1907, 0.0456, 0.6096], ["C", "2i", 0.3361, 0.5514, 0.3491], ["C", "2i", 0.3389, 0.5664, 0.6741], ["C", "2i", 0.3545, 0.817, 0.8532], ["C", "2i", 0.4172, 0.5384, 0.1527], ["C", "2i", 0.433, 0.1291, 0.3066], ["C", "2i", 0.4219, 0.7043, 0.1118], ["O", "2i", 0.0296, 0.4524, 0.8505], ["O", "2i", 0.2332, 0.4651, 0.6077], ["O", "2i", 0.2612, 0.8803, 0.8981], ["O", "2i", 0.3832, 0.0274, 0.3639], ["O", "2i", 0.4041, 0.6551, 0.4264], ["O", "2i", 0.453, 0.5176, 0.8661], ["S", "2i", 0.2414, 0.1793, 0.1052]], "relaxed_in": "r²SCAN+rVV10", "starting_structure": "a measured one from the Crystallography Open Database"}, "ground_state": {"method": "r²SCAN+rVV10", "program": "dft", "energy_above_hull_meV_per_atom": 296}, "notes_on_the_results": {"notes": ["Its volume ends 8% smaller than in the measured structure from which it began. The calculation leaves out thermal and zero-point expansion.", "No moments survive from a start with parallel spins."]}}